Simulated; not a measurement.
{"formula": "Cs2Np2ZrSe6", "space_group": "C2/m", "property": "Mössbauer parameters", "of": {"nucleus": "237Np"}, "method": {"name": "r²SCAN+rVV10", "program": "dft", "known_error": "In our tests its isomer shifts missed 6 measured ones by 6 mm/s on average, of a range of 92."}, "notes": ["The parameters are for atoms at rest. They are calculated with harder PAW data than usual. Velocities are for the γ ray of 59.54 keV. The coupling is eQVzz, for the ground level's tabulated quadrupole moment Q of +3886 mb (Stone, IAEA, INDC(NDS)-0833, 2021).", "The isomer shift is against NpAl₂, from the density at the nucleus by a straight line that is fitted to the measured shifts of 6 sites. So few sites, of which only one is in a metal, make the known error itself unsure. The one of Np(VI) was missed by 16 mm/s when it was left out of the fit. We haven't compared this nucleus's calculated couplings with measured ones.", "Spin–orbit coupling is left out, which can move the gradients at and beside Np. In our tests it moved some heavy elements' by next to nothing, and Bi's in Bi₂Se₃ by over half.", "The gradients are those of the magnetic state, whose order, uneven filling of the orbitals or slight distortion can give a site a gradient or an asymmetry that the structure's symmetry forbids.", "The remaining notes are on the crystal's structure and ground state.", "A partly filled 5f shell has several states in r²SCAN, and a calculation can end in one that is up to 0.1 eV per atom above the lowest, with another gap and another ranking of the magnetic orders.", "The ground state's moments on neptunium are the spins alone, without the orbital moments that spin–orbit coupling brings. The real moments on neptunium, and their order, may be quite different, or they may vanish.", "r²SCAN puts the filled 5f levels of neptunium too high and the empty ones too low, so the real gap may be much wider than r²SCAN's.", "The ground state's two gaps alone don't show whether spin–orbit coupling has inverted the bands.", "With spin–orbit coupling a gap in r²SCAN+rVV10 is usually too narrow, unless the bands are inverted, so it needn't be nearer the real one than the gap without.", "r²SCAN+rVV10 can choose the wrong magnetic order, or give one to a crystal that really has none."], "caution": "The crystal's structure or ground state is in some doubt; see the notes after the results.", "structure": {"cell": {"a": 7.214, "b": 12.397, "c": 8.8, "beta": 106.37}, "sites": [["Cs", "4g", 0, 0.1711, 0], ["Np", "4h", 0, 0.3333, 0.5], ["Zr", "2c", 0, 0, 0.5], ["Se", "4i", 0.2482, 0, 0.3168], ["Se", "8j", 0.2207, 0.1556, 0.6845]], "relaxed_in": "r²SCAN+rVV10", "starting_structure": "a calculated one from the Alexandria database"}, "values": {"sites": {"Np": {"isomer_shift_mm_per_s": 20, "quadrupole_coupling_mm_per_s": null}}}, "ground_state": {"method": "r²SCAN+rVV10", "program": "dft", "energy_above_hull_meV_per_atom": 0, "magnetic_order": "ferromagnetic", "kind_of_order_is_decided_in_this_method": false}, "notes_on_the_results": {"notes": ["At Np the calculation gives a quadrupole coupling eQVzz of +24.16 mm/s, from Vzz = +12.3 at 60° to its shortest bond (to Se) and η = 0.06, with Vzz in 10²¹ V/m².", "No quadrupole coupling is given as a value, since the f shell may be partly filled, and this calculation can't be relied on for which of its orbitals are filled.", "No hyperfine field is given, since at Np it usually comes mostly from the 5f electrons' orbital moment, which needs spin–orbit coupling.", "The remaining notes are on the crystal's structure and ground state.", "The magnetic order is undecided, since the lowest states are too close to rank with confidence."]}, "run_times": {"this_property": ["r²SCAN+rVV10 single point with electric field gradients (11 atoms, 100 k-points, spin-polarised, 800 eV cutoff): 3.6 min on 16 vCPUs (Intel Xeon)."]}}